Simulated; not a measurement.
{"material": "HfO2 with C on 6.25% of the cation sites, stress-free", "series": ["HfO2 with 2 X on cation sites, in a cell of 32 formula units, stress-free: the element X changes", "Fluorite oxides with 2 C on cation sites, in a cell of 32 formula units, stress-free: the host changes", "HfO2 with n C on cation sites, in a cell of 32 formula units, stress-free: the number n changes"], "method": "Plane-wave PAW DFT in our DFT code, with static nuclei, in a neutral periodic cell of 32 formula units, Hf30C2O64. Structures were searched with the learned potential PET-MAD, which also proposed the steps, and relaxed on r²SCAN+rVV10's forces at the k-point (¼, ¼, ¼). Values in r²SCAN, PBEsol and LDA are each relaxed again in that functional, on its own lattice, and HSE06's are single points on the r²SCAN+rVV10 structures. Energies, gaps and charges are taken on four k-points that include Γ, after a search for lower electronic states, which also tries spin in the main method, and in the others if the gap is narrow. A gap is between the last filled and the first empty level there, a defect's included. The smooth cutoff is centred at 570 eV, or 510 eV in HSE06. The cell's edges are free and its angles held. The polar phase's long axis is a, its polar and spacer layers alternate along b, and its polar axis is c. Space groups are those of the pure oxides. The starting state was tested for a plateau by relaxing its atoms further, towards 0.001 eV/Å, and then its cell if they moved, and any fall of over 0.5 meV per formula unit was kept. The reversed states and any minimum on a route weren't tested so. The cations are in one fixed quasi-random arrangement. Coordinations are Hoppe's effective ones, with their weighted bond lengths. The dopants' and vacancies' sites aren't searched again in the reversed state, so it can differ in energy. Uniform reversal is a climbing elastic band on which the rows of anions along c are held in step, as is the ions' net shift along a and b. The atoms are otherwise free. A barrier is its top over the starting state. That top wasn't tested for a second unstable direction, so a lower way may lie beside it. The polarisation is half the charge that a reversal moves along c, by Berry phases. Those phases, and the images' and the reversed state's energies, are at (¼, ¼, ¼). The steepest slope is the field along c at which the band's own path would run downhill throughout. Nothing is relaxed in a field, so it only estimates the intrinsic coercive field. Real films switch by nuclei and moving walls, at lower fields. The free path holds no atoms, and its barrier depends on the cell's size. It was searched with PET-MAD, on which its way between the saddles rests. The other methods have only the saddle that is highest in the main one.", "known_errors": ["The checks against measurements give mean differences, for r²SCAN+rVV10 unless another method is named. Our marks were set beforehand. A value's is in brackets, and changes between compositions or stresses have to be within 50% of their size, with 80% going the right way.", "The polarisation by the tetragonal route, against spontaneous ones inferred from Y-doped HfO2 films: 12% off on 3 values (mark 20%). This met our marks.", "That polarisation, against √3 times the remanent one of (111) HfO2 films with Ce, Y or Zr: 2.1 times as large on 5 values (mark 20%); the changes are 46% off; 2 of 2 go the right way. This missed our marks. A remanent value counts only the part of a film that is polar and switches.", "The steepest slope of a uniform reversal's energy against its polarisation, on the route where it's least, against the coercive fields along c of (111) HfO2 films with Ce, Y or Zr: 7.7 times as large on 5 values (mark 50%). This missed our marks. Films switch by nuclei and moving walls.", "Barriers have no measured values. Other dopants weren't checked, nor the effects of vacancies or strain.", "VASP's r²SCAN+rVV10 differs by 4% on 22 barriers (of 74 meV per formula unit on average).", "In undoped crystals, on 24 barriers (of 106 meV per formula unit on average), the differences from the RPA are 5% for r²SCAN+rVV10, 7% for r²SCAN, 5% for PBEsol, 9% for LDA and 12% for HSE06.", "The free path is searched twice, the second time harder, and the lower sound one is kept. ", "Our DFT code warns that the Berry phases' mesh is coarse, but 2×2×4 k-points changed 15 polarisations by 0.3% at most.", "Another quasi-random arrangement of the dopants changed 48 uniform barriers by 11% on average, and 37 meV per formula unit at most."], "doubts": ["Some of these results are doubtful; see the notes after them."], "starting_state": {"r²SCAN+rVV10": {"a_b_c_A": [5.225, 5.029, 5.045], "volume_per_cation_site_A3": 33.14, "by_element": {"C": {"coordination": 3.0, "bond_A": 1.289, "bader_charge_e": 2.36}, "Hf": {"coordination": 6.6, "bond_A": 2.126, "bader_charge_e": 2.73}, "O": {"coordination": 3.1, "bond_A": 2.043, "bader_charge_e": -1.35}}, "mean_anion_shifts_from_fluorite_A": {"tetragonal_along_a": 0.344, "polar_along_c": 0.262, "antipolar_along_c": 0.276}}, "gap_eV": {"r²SCAN+rVV10": 4.44, "HSE06": 5.61}}, "uniform_reversal": {"by the tetragonal structure": {"motion": "The threefold oxygens go back through their fluorite sites, and the same layers end polar.", "barrier_meV_per_formula_unit": {"r²SCAN+rVV10": 113.3, "r²SCAN": 109.1, "PBEsol": 105.3, "LDA": 108.7, "HSE06": 103.7}, "polarisation_uC_per_cm2": {"r²SCAN+rVV10": 50.4, "r²SCAN": 49.0, "PBEsol": 50.7, "LDA": 52.6}, "reversed_state's_energy_meV_per_formula_unit": {"r²SCAN+rVV10": -2.8, "r²SCAN": -3.2, "PBEsol": -2.7, "LDA": -1.7}, "no_field": "In r²SCAN+rVV10, r²SCAN, PBEsol and LDA the band takes another way, or is too irregular for one.", "r²SCAN+rVV10": {"tetragonal_minimum": "none, so the band may pass by other structures", "anions'_mean_travel_against_the_cations_A": 0.531, "effective_charge_of_an_anion_over_that_travel_e": -1.96, "images": {"charge_switched_uC_per_cm2": [0.0, 1.3, 5.2, 5.7, 7.0, 9.0, 21.9, 30.1, 39.2, 45.8, 54.1, 58.6, 68.2, 79.4, 89.4, 93.2, 99.6, 103.5, 100.9], "energy_meV_per_formula_unit": [0.0, 29.2, 89.3, 49.5, 71.4, 72.6, 94.4, 107.9, 113.4, 113.3, 112.9, 112.7, 107.7, 86.1, 60.3, 46.2, 48.5, 48.5, -2.8], "largest_force_left_eV_per_A": 0.2}}, "top": {"r²SCAN+rVV10": {"a_b_c_A": [5.213, 5.078, 5.049], "volume_per_cation_site_A3": 33.41, "by_element": {"C": {"coordination": 2.9, "bond_A": 1.282, "bader_charge_e": 2.37}, "Hf": {"coordination": 6.3, "bond_A": 2.121, "bader_charge_e": 2.73}, "O": {"coordination": 3.0, "bond_A": 2.042, "bader_charge_e": -1.35}}, "mean_anion_shifts_from_fluorite_A": {"tetragonal_along_a": 0.305, "polar_along_c": 0.052, "antipolar_along_c": 0.051}}, "gap_eV": {"r²SCAN+rVV10": 4.57, "HSE06": 5.75}}}, "with the layers changing roles": {"motion": "The spacer layers turn polar as the polar ones turn into spacers. Halfway is the Pbcn structure, or the tetragonal one where the antipolar shift vanishes.", "no_band_to_a_reversed_state": "In r²SCAN+rVV10 the reversed state distorted past our own limits for counting it as that phase, or changed its variant. It ended 0.34 Å rms from the pure polar phase, with 5 atoms over 0.7 Å from its sites, and 39% of the way to the Pbcn phase."}, "across the cation planes": {"motion": "The threefold oxygens go on through a plane of cations, by the Pbcm structure. That moves charge the opposite way to the other two routes.", "barrier_meV_per_formula_unit": {"r²SCAN+rVV10": 256.0, "r²SCAN": 260.7, "HSE06": 285.8}, "polarisation_uC_per_cm2": {"r²SCAN+rVV10": 72.2, "r²SCAN": 72.7, "PBEsol": 71.9, "LDA": 72.1}, "steepest_slope_as_a_field_there_and_back_MV_per_cm": {"r²SCAN+rVV10": [32.9, 31.3], "r²SCAN": [34.2, 31.4]}, "reversed_state's_energy_meV_per_formula_unit": {"r²SCAN+rVV10": 0.0, "r²SCAN": 0.0, "PBEsol": 0.0, "LDA": 0.0}, "no_field": "In PBEsol and LDA the band takes another way, or is too irregular for one.", "r²SCAN+rVV10": {"anions'_mean_travel_against_the_cations_A": 0.738, "effective_charge_of_an_anion_over_that_travel_e": -2.02, "images": {"charge_switched_uC_per_cm2": [0.0, 8.7, 20.6, 36.0, 52.3, 72.2, 87.5, 104.5, 122.2, 135.5, 144.3], "energy_meV_per_formula_unit": [0.0, 13.3, 63.6, 162.5, 237.1, 255.9, 233.4, 150.2, 63.7, 13.3, 0.0], "largest_force_left_eV_per_A": 0.08}}, "top": {"r²SCAN+rVV10": {"a_b_c_A": [5.268, 4.919, 5.089], "volume_per_cation_site_A3": 32.96, "by_element": {"C": {"coordination": 2.0, "bond_A": 1.159, "bader_charge_e": 2.42}, "Hf": {"coordination": 6.0, "bond_A": 2.103, "bader_charge_e": 2.71}, "O": {"coordination": 2.9, "bond_A": 2.036, "bader_charge_e": -1.34}}, "mean_anion_shifts_from_fluorite_A": {"tetragonal_along_a": 0.349, "polar_along_c": 0.636, "antipolar_along_c": 0.636}}, "gap_eV": {"r²SCAN+rVV10": 3.95, "HSE06": 5.14}}}}, "easiest_uniform_route": {"r²SCAN+rVV10": "by the tetragonal structure", "r²SCAN": "by the tetragonal structure", "HSE06": "by the tetragonal structure"}, "lowest_free_path_found": {"search": "PET-MAD relaxed 8 paths, towards 2 reversed states. The one that was kept, by its r²SCAN+rVV10 top, began as the route across the cation planes, taken by single rows of oxygen. It has 8 high summits in PET-MAD, of which r²SCAN+rVV10 refined 2.", "barrier_meV_per_formula_unit": {"r²SCAN+rVV10": 53.7, "r²SCAN": 37.6, "PBEsol": 36.5, "LDA": 51.2, "HSE06": 35.7}, "PET-MAD": {"deepest_well_on_the_way_under_both_polar_states_meV_per_formula_unit": 53}, "r²SCAN+rVV10": {"barrier_eV_per_cell": 1.72, "barrier_over_the_lowest_uniform_one": 0.47, "rows_of_oxygen_at_the_top": {"under a fifth of the way": 0, "on their way": 6, "over four fifths of the way": 2}}, "top": {"r²SCAN+rVV10": {"a_b_c_A": [5.168, 5.05, 5.26], "volume_per_cation_site_A3": 34.32, "by_element": {"C": {"coordination": 2.5, "bond_A": 1.233, "bader_charge_e": 2.34}, "Hf": {"coordination": 6.6, "bond_A": 2.121, "bader_charge_e": 2.72}, "O": {"coordination": 3.2, "bond_A": 2.05, "bader_charge_e": -1.35}}, "mean_anion_shifts_from_fluorite_A": {"tetragonal_along_a": 0.226, "polar_along_c": 0.707, "antipolar_along_c": 0.676}}, "gap_eV": {"r²SCAN+rVV10": 3.6, "HSE06": 4.76}}}, "changes": {"from": "HfO2, stress-free", "the barrier to uniform reversal by the tetragonal structure, in meV per formula unit": {"r²SCAN+rVV10": 27.7, "r²SCAN": 24.5, "PBEsol": 25.5, "LDA": 29.8, "HSE06": 23.5, "methods_agree_on_the_sign": "yes"}, "the barrier to uniform reversal across the cation planes, in meV per formula unit": {"r²SCAN+rVV10": 88.3, "r²SCAN": 78.7, "HSE06": 85.7, "methods_agree_on_the_sign": "yes among these, but there is no value in PBEsol and LDA"}, "the barrier on the lowest free path found, in meV per formula unit": {"r²SCAN+rVV10": -7.2, "r²SCAN": -27.8, "PBEsol": -23.5, "LDA": -8.5, "methods_agree_on_the_sign": "yes"}, "the polarisation that reverses by the tetragonal structure, in μC/cm²": {"r²SCAN+rVV10": -3.5, "r²SCAN": -3.2, "PBEsol": -3.7, "LDA": -4.3, "methods_agree_on_the_sign": "yes"}, "the polarisation that reverses across the cation planes, in μC/cm²": {"r²SCAN+rVV10": 4.0, "r²SCAN": 3.4, "PBEsol": 4.2, "LDA": 4.7, "methods_agree_on_the_sign": "yes"}}, "r²SCAN+rVV10_structure_at_the_top_by_the_tetragonal_structure": {"cell_A": [[10.426, 0.0, 0.0], [0.0, 10.156, 0.0], [0.0, 0.0, 10.098]], "fractional_positions": {"C": "0.0534 0.9026 0.9851; 0.3041 0.4070 0.3122", "Hf": "0.0016 0.0056 0.5059; 0.9840 0.2315 0.2407; 0.9796 0.2556 0.7665; 0.0200 0.5182 0.0112; 0.9990 0.5080 0.5080; 0.9875 0.7364 0.2552; 0.9896 0.7479 0.7488; 0.2537 0.0289 0.2729; 0.2438 0.0151 0.7620; 0.2322 0.2542 0.0134; 0.2412 0.2525 0.5352; 0.2441 0.5188 0.7579; 0.2674 0.7401 0.0238; 0.2392 0.7596 0.5049; 0.4880 0.0113 0.0173; 0.4982 0.0147 0.5221; 0.5092 0.2458 0.2671; 0.4975 0.2657 0.7716; 0.5045 0.5148 0.0110; 0.5020 0.5278 0.5251; 0.4899 0.7596 0.2759; 0.4989 0.7602 0.7624; 0.7427 0.9961 0.2544; 0.7409 0.0208 0.7587; 0.7405 0.2411 0.0208; 0.7631 0.2472 0.5048; 0.7397 0.4995 0.2583; 0.7493 0.5073 0.7672; 0.7403 0.7508 0.0178; 0.7566 0.7517 0.5054", "O": "0.1460 0.1327 0.1482; 0.1051 0.1473 0.3945; 0.1408 0.1216 0.6338; 0.1168 0.1695 0.8754; 0.0732 0.3636 0.1244; 0.2046 0.4041 0.3852; 0.1016 0.3792 0.6417; 0.1744 0.4208 0.9135; 0.1336 0.6503 0.1335; 0.0927 0.6471 0.4006; 0.1399 0.6335 0.6347; 0.1155 0.6588 0.8803; 0.0611 0.8884 0.1085; 0.1514 0.8975 0.3850; 0.0968 0.8834 0.6484; 0.1667 0.9105 0.9246; 0.3919 0.1445 0.1372; 0.3569 0.1625 0.3891; 0.3884 0.1409 0.6407; 0.3520 0.1188 0.8911; 0.3143 0.3872 0.1900; 0.4170 0.4088 0.3748; 0.3504 0.3866 0.6447; 0.4099 0.3601 0.9236; 0.4078 0.6453 0.1287; 0.3643 0.6573 0.3985; 0.3920 0.6391 0.6441; 0.3628 0.6182 0.8868; 0.3332 0.8886 0.1485; 0.4026 0.9084 0.3886; 0.3460 0.8857 0.6443; 0.4110 0.8657 0.9040; 0.6305 0.1274 0.1418; 0.6085 0.1252 0.3899; 0.6432 0.1535 0.6397; 0.5961 0.1310 0.8893; 0.5836 0.3835 0.1453; 0.6571 0.3741 0.3962; 0.5904 0.4097 0.6609; 0.6593 0.3851 0.8988; 0.6446 0.6252 0.1393; 0.6084 0.6306 0.3900; 0.6453 0.6494 0.6421; 0.6070 0.6365 0.8891; 0.5889 0.8838 0.1441; 0.6489 0.8785 0.4012; 0.5912 0.9068 0.6584; 0.6762 0.8922 0.8987; 0.8706 0.1082 0.1410; 0.8551 0.1081 0.3929; 0.8952 0.1214 0.6391; 0.8420 0.1531 0.8773; 0.8279 0.3515 0.1599; 0.9282 0.3568 0.4006; 0.8404 0.3737 0.6419; 0.9123 0.4081 0.8802; 0.8924 0.5989 0.1448; 0.8515 0.6126 0.3900; 0.8930 0.6181 0.6370; 0.8570 0.6546 0.8864; 0.8300 0.8418 0.1651; 0.9077 0.8605 0.4022; 0.8424 0.8707 0.6549; 0.9550 0.8938 0.9116"}}, "notes_on_the_results": {"doubts": ["In PBEsol the band across the cation planes settled on another way than in r²SCAN+rVV10, so its top (153.9 meV per formula unit) isn't counted as this route's barrier.", "In LDA the band across the cation planes settled on another way than in r²SCAN+rVV10, so its top (156.5 meV per formula unit) isn't counted as this route's barrier.", "On the free path HSE06 has only a point at the r²SCAN+rVV10 top, and is much lower there. Its own top may lie elsewhere on that path and be higher."]}, "run_times": ["tighter r²SCAN+rVV10 relaxations of the phases in our DFT code, 13 runs (96 atoms): 63 to 390 s each on 8 vCPUs (AMD EPYC, Intel Xeon).", "one route's r²SCAN+rVV10 relaxations and elastic bands in our DFT code, with starts and steps from PET-MAD, 3 runs (96 atoms): 362 to 20,384 s each on 8 vCPUs (AMD EPYC, Intel Xeon).", "a search for paths with PET-MAD, and its r²SCAN+rVV10 saddles in our DFT code, 2 runs (96 atoms): 1,255 to 1,958 s each on 16 vCPUs (Intel Xeon).", "r²SCAN+rVV10 single points in our DFT code, with a search for lower electronic states and Bader charges (96 atoms): 2,699 s on 8 vCPUs (Intel Xeon).", "the phases, bands and saddle relaxed again in r²SCAN, in our DFT code, with steps from PET-MAD (96 atoms): 2,897 s on 8 vCPUs (Intel Xeon).", "tighter r²SCAN relaxations of the phases in our DFT code (96 atoms): 301 s on 8 vCPUs (Intel Xeon).", "r²SCAN single points in our DFT code, with a search for lower electronic states (96 atoms): 1,011 s on 8 vCPUs (Intel Xeon).", "the phases, bands and saddle relaxed again in PBEsol, in our DFT code, with steps from PET-MAD (96 atoms): 5,121 s on 8 vCPUs (AMD EPYC).", "tighter PBEsol relaxations of the phases in our DFT code (96 atoms): 646 s on 8 vCPUs (Intel Xeon).", "PBEsol single points in our DFT code, with a search for lower electronic states (96 atoms): 264 s on 8 vCPUs (Intel Xeon).", "the phases, bands and saddle relaxed again in LDA, in our DFT code, with steps from PET-MAD (96 atoms): 6,873 s on 8 vCPUs (Intel Xeon).", "tighter LDA relaxations of the phases in our DFT code (96 atoms): 261 s on 8 vCPUs (Intel Xeon).", "LDA single points in our DFT code, with a search for lower electronic states (96 atoms): 472 s on 8 vCPUs (Intel Xeon).", "HSE06 single points in our DFT code, with a search for lower electronic states (96 atoms): 8,335 s on 16 vCPUs (Intel Xeon).", "r²SCAN+rVV10 single points in our DFT code, with a search for lower electronic states and Berry phases (96 atoms): 1,700 s on 8 vCPUs (AMD EPYC).", "r²SCAN single points in our DFT code, with a search for lower electronic states and Berry phases (96 atoms): 1,607 s on 8 vCPUs (AMD EPYC).", "PBEsol single points in our DFT code, with a search for lower electronic states and Berry phases (96 atoms): 1,690 s on 8 vCPUs (Intel Xeon).", "LDA single points in our DFT code, with a search for lower electronic states and Berry phases (96 atoms): 753 s on 8 vCPUs (AMD EPYC).", "r²SCAN+rVV10 single points in our DFT code, with a search for lower electronic states, 2 runs (96 atoms): 215 to 879 s each on 8 vCPUs (AMD EPYC, Intel Xeon)."]}